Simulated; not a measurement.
{"material": "Mo(110) on Ti-ended Ti₂SC(0001) (211 MAX structure)", "family": "metal films on conducting carbides and nitrides", "design": {"metal": "Mo(110)", "substrate": "Ti2SC(0001):Ti"}, "interface": "Mo(110) on Ti-ended Ti₂SC(0001) (211 MAX structure)", "metal_structure": "bcc", "model": "A clean film on a clean face, at 0 K. It is strained to a common cell with at least six of its atoms to a layer, and never to a smaller one or a multiple of that, even where the two lattices match, so it usually meets the face at many different sites. The work of adhesion is the work to part them, or twice the metal's surface energy if that is less. The contact angle follows from it by the Young–Dupré equation.", "method": "r²SCAN+rVV10 with PAW at 450 eV, in the DFT code. The learned potential PET-MAD searched for the face's reconstruction and the film's placing, and DFT relaxed the lowest that it found, with the ceramic's lower half held and the film's outer layers rigid. There is no dipole correction. Each material's crystal and surface energy, and an insulator's band edges, were calculated once beforehand, and aren't among this design's timed runs.", "check_against_measurements": {"summary": "The work of adhesion was compared with published wetting, mostly read at second hand (Samsonov 1980, Xiao 1996, Nicholas 1998, Frage 2002, and others). Nearly all is of liquid drops, whose works were divided by 0.78, the median ratio of the liquids' measured tensions to the calculated surface energies. Only six pairs on these crystals were scored, too few for a verdict. Changes between Ag, Cu, Co and Ni on TiN were 0.89 J/m² off, against 1.68 for predicting none. The one change of substrate was 2.7 J/m² off, against a single doubtful angle for Co on ZrN, so the least change is supported only for a change of metal. On TiN and TiC, Ag, Cu, Co and Sn came out 0.5 to 1.2 J/m² too high. Pairs that reacted in the laboratory or were disputed were left out, though some are allowed here, such as Co on TiC. The angle was not scored, and the height is unchecked. Those six are all on the rock salt structure. Two that were found later, Cu on Mo₂C and Ag on Ti₂SnC, were missed by 0.1 and 0.2 J/m². The second was calculated to wet fully, so its value is just twice silver's surface energy. The other structures are unchecked, as are films of Sb, Bi and compounds.", "properties": {"work of adhesion": {"bar": "missed, with an error in a change of 1.30 J/m² where at most 0.45 was allowed, on 4 independent changes where 8 were needed", "least_change_taken_as_resolved": "1.5 J/m²"}}}, "warnings": ["This face's ending names its highest atoms, or an ionic crystal's highest cation, which needn't make up its whole outer plane."], "caution": "Some of these results are doubtful; see the notes after them.", "work_of_adhesion_J_per_m2": 4.62, "work_to_part_J_per_m2": 4.62, "work_to_part_before_sides_relax_J_per_m2": 4.84, "work_to_part_by_PET_MAD_J_per_m2": 4.32, "given_back_as_sides_relax_J_per_m2": {"film": 0.12, "ceramic": 0.1}, "contact_angle_degrees": 68, "metal_surface_energy_J_per_m2": 3.37, "ceramic_surface_energy_mean_of_both_faces_J_per_m2": 2.76, "first_layer_above_highest_ceramic_atom_angstrom": 2.39, "first_layer_to_nearest_ceramic_atom": {"Mo–S": {"least_angstrom": 6.41, "mean_angstrom": 6.46, "film_atoms": 6, "film_atoms_near_the_least": 6, "near_means_within_angstrom": 0.35}, "Mo–Ti": {"least_angstrom": 2.56, "mean_angstrom": 2.74, "film_atoms": 6, "film_atoms_near_the_least": 5, "near_means_within_angstrom": 0.35}, "Mo–C": {"least_angstrom": 3.57, "mean_angstrom": 3.7, "film_atoms": 6, "film_atoms_near_the_least": 5, "near_means_within_angstrom": 0.35}}, "in_the_top_angstrom_of_a_cell_of_the_bare_face": "1 Ti", "area_angstrom2": 44.2, "film_principal_strains": [0.0375, 0.0165], "angle_as_laid_between_film_shortest_in_plane_bond_and_face_shortest_repeat_degrees": 19.1, "k_mesh": [5, 3, 1], "crystals": ["Ti₂SC is indexed in P63/mmc, with a = 3.195 Å, c = 11.201 Å, as DFT relaxed it. It started from the Crystallography Open Database's entry 9008971, which PET-MAD relaxed first."], "structure_relaxed_by_PET_MAD": {"cell_angstrom": [[-4.793, 2.767, 0.0], [-1.598, -8.302, 0.0], [0.0, 0.0, 29.525]], "elements": ["S", "S", "S", "S", "S", "Ti", "Ti", "Ti", "Ti", "Ti", "C", "C", "C", "C", "C", "Ti", "Ti", "Ti", "Ti", "Ti", "S", "S", "S", "S", "S", "Ti", "Ti", "Ti", "Ti", "Ti", "C", "C", "C", "C", "C", "Ti", "Ti", "Ti", "Ti", "Ti", "Mo", "Mo", "Mo", "Mo", "Mo", "Mo", "Mo", "Mo", "Mo", "Mo", "Mo", "Mo", "Mo", "Mo", "Mo", "Mo", "Mo", "Mo", "Mo", "Mo", "Mo", "Mo", "Mo", "Mo"], "positions_angstrom": [[-4.794, -4.612, 5.5], [-3.196, -1.845, 5.5], [-1.598, -4.612, 5.5], [-1.598, 0.922, 5.5], [-4.794, 0.922, 5.5], [-1.599, -6.457, 7.004], [-4.794, -0.922, 7.004], [-3.196, -3.69, 7.004], [-3.196, 1.845, 7.004], [-1.599, -0.922, 7.004], [-3.196, -5.534, 8.258], [-1.598, -2.767, 8.258], [-4.794, -2.767, 8.258], [-0.0, 0.0, 8.258], [-3.196, 0.0, 8.258], [-4.793, -4.612, 9.351], [-3.195, -1.845, 9.351], [-1.598, -4.612, 9.351], [-1.598, 0.922, 9.351], [-4.793, 0.922, 9.351], [-1.596, -6.462, 11.058], [-4.797, -0.921, 11.054], [-3.2, -3.692, 11.059], [-3.196, 1.844, 11.061], [-1.602, -0.923, 11.053], [-4.791, -4.617, 12.765], [-3.212, -1.848, 12.758], [-1.6, -4.61, 12.758], [-1.59, 0.913, 12.766], [-4.803, 0.932, 12.76], [-3.166, -5.556, 13.881], [-1.629, -2.778, 13.872], [-4.783, -2.745, 13.882], [-4.81, 2.748, 13.912], [-3.21, 0.022, 13.875], [-1.508, -6.469, 15.009], [-4.811, -0.866, 15.012], [-3.225, -3.739, 15.054], [-3.173, 1.882, 15.028], [-1.686, -0.966, 15.002], [-8.11, -8.998, 17.409], [-7.495, -6.159, 17.499], [-8.781, -11.71, 17.474], [-10.497, -7.624, 17.411], [-10.028, -4.891, 17.444], [-11.084, -10.291, 17.431], [-9.602, -9.638, 19.603], [-9.054, -6.906, 19.612], [-8.564, -4.104, 19.599], [-7.213, -11.053, 19.614], [-6.665, -8.315, 19.584], [-6.137, -5.516, 19.596], [-8.142, -8.971, 21.802], [-7.61, -6.204, 21.802], [-8.675, -11.738, 21.802], [-10.539, -7.588, 21.802], [-10.007, -4.82, 21.802], [-11.072, -10.355, 21.802], [-9.607, -9.663, 24.025], [-9.075, -6.896, 24.025], [-8.542, -4.128, 24.025], [-7.211, -11.047, 24.025], [-6.678, -8.279, 24.025], [-6.145, -5.512, 24.025]]}, "structure_relaxed_by_DFT": {"cell_angstrom": [[-4.793, 2.767, 0.0], [-1.598, -8.302, 0.0], [0.0, 0.0, 29.525]], "elements": ["S", "S", "S", "S", "S", "Ti", "Ti", "Ti", "Ti", "Ti", "C", "C", "C", "C", "C", "Ti", "Ti", "Ti", "Ti", "Ti", "S", "S", "S", "S", "S", "Ti", "Ti", "Ti", "Ti", "Ti", "C", "C", "C", "C", "C", "Ti", "Ti", "Ti", "Ti", "Ti", "Mo", "Mo", "Mo", "Mo", "Mo", "Mo", "Mo", "Mo", "Mo", "Mo", "Mo", "Mo", "Mo", "Mo", "Mo", "Mo", "Mo", "Mo", "Mo", "Mo", "Mo", "Mo", "Mo", "Mo"], "positions_angstrom": [[-4.794, -4.612, 5.5], [-3.196, -1.845, 5.5], [-1.598, -4.612, 5.5], [-1.598, 0.922, 5.5], [-4.794, 0.922, 5.5], [-1.599, -6.457, 7.004], [-4.794, -0.922, 7.004], [-3.196, -3.69, 7.004], [-3.196, 1.845, 7.004], [-1.599, -0.922, 7.004], [-3.196, -5.534, 8.258], [-1.598, -2.767, 8.258], [-4.794, -2.767, 8.258], [-0.0, 0.0, 8.258], [-3.196, 0.0, 8.258], [-4.793, -4.612, 9.351], [-3.195, -1.845, 9.351], [-1.598, -4.612, 9.351], [-1.598, 0.922, 9.351], [-4.793, 0.922, 9.351], [-1.599, -6.468, 11.05], [-4.801, -0.925, 11.045], [-3.204, -3.696, 11.05], [-3.2, 1.841, 11.054], [-1.605, -0.924, 11.042], [-4.793, -4.629, 12.732], [-3.214, -1.855, 12.728], [-1.609, -4.622, 12.725], [-1.599, 0.908, 12.742], [-4.81, 0.926, 12.73], [-3.173, -5.565, 13.853], [-1.631, -2.791, 13.842], [-4.786, -2.762, 13.845], [-4.819, 2.742, 13.871], [-3.225, 0.02, 13.849], [-1.522, -6.486, 14.96], [-4.824, -0.895, 14.946], [-3.222, -3.747, 14.996], [-3.19, 1.872, 14.977], [-1.708, -0.976, 14.963], [-8.104, -8.972, 17.356], [-7.462, -6.15, 17.421], [-8.757, -11.677, 17.413], [-10.48, -7.595, 17.348], [-9.991, -4.884, 17.389], [-11.086, -10.28, 17.383], [-9.595, -9.63, 19.528], [-9.045, -6.898, 19.541], [-8.526, -4.106, 19.537], [-7.199, -11.022, 19.557], [-6.649, -8.277, 19.52], [-6.139, -5.499, 19.535], [-8.127, -8.958, 21.696], [-7.595, -6.191, 21.696], [-8.66, -11.726, 21.696], [-10.524, -7.574, 21.696], [-9.991, -4.807, 21.696], [-11.056, -10.342, 21.696], [-9.592, -9.65, 23.918], [-9.059, -6.883, 23.918], [-8.527, -4.115, 23.918], [-7.195, -11.034, 23.918], [-6.663, -8.266, 23.918], [-6.13, -5.499, 23.918]]}, "notes_on_the_results": {"known_limit": "The work to part is the strained film's, while the metal's surface energy is the unstrained one. The contact angle, the cap on the work of adhesion and any interface energy therefore mix the two, and may be biased where the strain changes the film's area by over 5%, as it does in this cell. The size of that bias wasn't calculated. "}, "run_times": ["search of a film's placings with PET-MAD (64 atoms): 47 s on 16 vCPUs (AMD EPYC).", "r²SCAN+rVV10 relaxation of a slab, 5 runs (24 to 64 atoms): 26 to 113 s each on 16 vCPUs (AMD EPYC)."]}